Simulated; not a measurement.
{"formula": "NiTiO3", "space_group": "R-3", "property": "the electronic and static permittivities, Born charges and optical vibrations at Γ", "method": {"name": "the dielectric response, starting from the crystal as relaxed in r²SCAN+U (U = 2.4 eV on Ni and 1.4 eV on Ti)", "program": "our DFT code", "run_in": "PBEsol+U", "as_run": ["Perturbation theory here doesn't take r²SCAN+U with spin, so the crystal was relaxed again in PBEsol+U, with a U of 6.2 eV on Ni. Its cell is then 0.7% smaller, and its gap on the k-mesh is 3.05 eV."], "by_quantity": ["birefringence: PBEsol+U, of the electrons alone, at long wavelengths, on the crystal relaxed again in that, with a U of 6.2 eV on Ni; in size", "electronic permittivity, static permittivity: PBEsol+U, on the crystal relaxed again in that, with a U of 6.2 eV on Ni", "refractive index: PBEsol+U, of the electrons alone, at long wavelengths, on the crystal relaxed again in that, with a U of 6.2 eV on Ni"], "in_general": "Perturbation theory gives the electronic permittivity and Born charges, without dispersion corrections. Where it can't take the ground state's functional, the crystal is relaxed in another. Harmonic vibrations give the ions' part. Against measurements, r²SCAN's electronic permittivity was typically 5% off (HSE06's 2%), at worst 31% high or 66% low, and the top frequency 3%. Across 120 crystals, r²SCAN's static permittivity was typically 4% off below 20, and 21% above. Our DFT code gives the electrons' response and force constants. A repeat uses VASP. Our own scripts take slopes where VASP gives only forces or Berry phases, impose symmetry and sum rules, find the modes, and apply Gonze and Lee's formulas.", "caveats": ["In our tests on other crystals, without a U, PBEsol's electronic permittivity was typically 10% above measurement, and more at narrow gaps."]}, "notes": ["Our DFT code calculated the response to a field and the vibrations at Γ by perturbation theory in PBEsol+U, for the relaxed crystal, in its magnetic order."], "values": {"electronic_permittivity": 5.96, "static_permittivity": 20.1, "refractive_index": 2.441, "birefringence": 0.193, "lowest_optical_vibration_at_Γ_in_cm⁻¹": 191, "highest_vibration_at_Γ_without_the_longitudinal_shift_in_cm⁻¹": 701, "highest_vibration_at_Γ_with_the_longitudinal_shift_in_cm⁻¹": 760}, "structure": {"cell": {"a": 5.042, "c": 13.797}, "sites": [["Ni", "6c", 0, 0, 0.1496], ["Ti", "6c", 0, 0, 0.356], ["O", "18f", 0.0157, 0.7015, 0.2533]], "relaxed_in": "r²SCAN+U (U = 2.4 eV on Ni and 1.4 eV on Ti)", "starting_structure": "a measured one from the Crystallography Open Database"}, "notes_on_the_results": {"notes": ["Perturbation theory here doesn't take r²SCAN+U with spin, so the crystal was relaxed again in PBEsol+U, with a U of 6.2 eV on Ni. Its cell is then 0.7% smaller, and its gap on the k-mesh is 3.05 eV. In our tests on other crystals, without a U, PBEsol's electronic permittivity was typically 10% above measurement, and more at narrow gaps.", "Electronic permittivity ε∞, with the ions held: 6.27 in the plane of a and b and 5.34 along c, with a mean of 5.96. Well below the gap and above the vibrations, the mean gives a refractive index of 2.441, and the birefringence is 0.193, with the lower index for a field along c.", "Born charges in e, as means over directions: Ni +2.40, Ti +5.10 (principal values +3.65, +5.82 and +5.82), O −2.50 (principal values −3.81, −2.38 and −1.31).", "Static permittivity, with the ions free and the cell held: 23.0 in the plane of a and b and 14.3 along c, with a mean of 20.1. Of the 14.2 that the ions add to the mean, 6.69 comes from the vibration at 296 cm⁻¹ (kinetic energy 80% O and 14% Ni), 2.27 from that at 535 cm⁻¹ (86% O and 14% Ti) and 1.87 from that at 279 cm⁻¹ (53% Ni and 44% O). The lowest vibration that adds 0.1 or more is at 232 cm⁻¹ (46% Ni and 45% Ti), and adds 0.56. The polar vibrations' mean frequency, weighted by what each adds and taken over inverse squares, is 326 cm⁻¹.", "Optical vibrations at Γ, without the longitudinal shift, run from 191 to 701 cm⁻¹, and number 27. The lowest one's kinetic energy is 79% Ni and 19% Ti, and the highest one's 98% O. With the field that a long polar wave brings, the highest frequency in any direction is 760 cm⁻¹, and that vibration's kinetic energy is 70% O and 28% Ti."]}, "run_times": {"this_calculation": ["Our DFT code, PBEsol+U single point (20 atoms, 49 k-points, spin-polarised): 14 s on 4 vCPUs (Intel Xeon).", "Our DFT code, PBEsol+U single point (20 atoms, 242 k-points, spin-polarised): 32 s on 16 vCPUs (Intel Xeon).", "Our DFT code, PBEsol+U relaxation (20 atoms, 49 k-points, spin-polarised, 7 steps): 14 s on 16 vCPUs (Intel Xeon).", "Our DFT code, PBEsol+U single point with band energies, 3 runs (20 atoms, 242 k-points, spin-polarised): from 12 s (bands at 48 k-points) to 17 s (bands at 31 k-points) on 16 vCPUs, summing to 45 s.", "Our DFT code, PBEsol+U DFPT Γ-point phonons, permittivity and Born charges with their ground state (20 atoms, 49 k-points, 128-point k-mesh for the field's response in a reduced basis, spin-polarised): 10 min on 16 vCPUs (Intel Xeon).", "Together these used 3.1 vCPU-hours."]}}